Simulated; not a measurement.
{"formula": "PmHBr2", "space_group": "R3m", "property": "relaxed structure and formation energy", "method": {"name": "r²SCAN+rVV10", "program": "our DFT code", "known_error": "On layered crystals in our tests, it missed measured formation enthalpies by 0.08 eV per atom and volumes by 1.9% on average. Its competing phases and elements may have used any of our builds. Put on one zero, their energies agreed within 0.13 meV per atom in nine of ten, but about one magnetic run in fifty ended in another state."}, "notes": ["A learned potential took the relaxation's first steps, and DFT finished it. No distortion of lower symmetry was looked for, except any that an order of spins or orbitals brings, so the crystal may be unstable against one.", "The hull is built from a list of measured and predicted phases of these elements, in the same method. Most of those were relaxed by a learned potential and then loosely by DFT, which in a few left the potential's cell as it was.", "The density takes Pm's mass number as 145.", "The formation energy leaves out zero-point energy, which matters with so much hydrogen.", "A label such as Br1 counts that element's sites, in the structure's order.", "The formation energy is relative to double hcp Pm, H₂ molecules and solid Br₂.", "Pm is calculated as trivalent, with its 4f electrons held in the core, so their moment and levels are left out. Its PAW file is pslibrary's, regenerated with an added f projector that was set by agreement with VASP.", "Holding 4f in the core leaves false steps in formation energy from one lanthanide to the next. The energy above the hull mostly cancels these steps. A frozen 4f shell overstates the lanthanides' contraction. In our r²SCAN tests against measured cells, insulators' volumes were typically 2% too large with Pr or Nd and 1 to 2% too small with Dy to Tm, against 0.5% too large with Y, La or Lu.", "Promethium has no stable isotope, so this crystal is radioactive.", "The gap in r²SCAN+rVV10 is usually too narrow, but the 4f levels that are left out, above all Pr's and Tb's, can really lie inside a wide gap, and make the real one narrower still."], "structure": {"cell": {"a": 3.939, "c": 21.055}, "sites": [["Pm", "3a", 0, 0, 0], ["H", "3a", 0, 0, 0.3333], ["Br", "3a", 0, 0, 0.5745], ["Br", "3a", 0, 0, 0.7588]], "relaxed_in": "r²SCAN+rVV10", "before_relaxation": {"source": "a calculated one from the Alexandria database", "space_group": "R3m", "cell": {"a": 3.969, "c": 22.779}, "sites": [["Pm", "3a", 0, 0, 0], ["H", "3a", 0, 0, 0.3333], ["Br", "3a", 0, 0, 0.5814], ["Br", "3a", 0, 0, 0.752]]}}, "values": {"formation_energy_eV_per_atom": -1.774, "energy_above_hull_meV_per_atom": 0, "band_gap_eV": 4.05, "gap_is_direct": false, "least_direct_gap_eV": 4.09, "density_g_per_cm3": 5.38, "volume_Å3_per_atom": 23.58, "magnetic_order_without_4f_moments": "none", "dimensions_of_bonding": 2, "is_polar": true, "nearest_neighbours_Å": {"Pm–H": 2.27, "Pm–Br": 2.99}, "neighbours": {"Pm": "3 H at 2.27 Å and 6 Br at 2.99 Å", "H": "3 Pm at 2.27 Å", "Br1": "3 Pm at 2.99 Å", "Br2": "3 Pm at 2.99 Å"}, "shortest_distances_of_other_pairs_Å": {"Pm–Pm": 3.94}, "lowest_mixture_of_other_formulas": [{"formula": "PmBr3", "space_group": "Cmcm", "share_of_atoms": 0.5, "formation_energy_eV_per_atom": -2.172, "structure_is_by_analogy": true}, {"formula": "PmH2Br", "space_group": "R-3m", "share_of_atoms": 0.5, "formation_energy_eV_per_atom": -1.256, "structure_is_by_analogy": true}], "energy_above_that_mixture_meV_per_atom": -59}, "notes_on_the_results": {"notes": ["Through its 3 H and 6 Br, Pm shares faces with 6 Pm.", "The strongest bonds, judged by their lengths, form layers, and the shortest contact between those is Br–Br at 3.88 Å.", "Another structure of this formula, one built by analogy with a form of LaHBr₂, in space group P6_3/mmc, is level with the crystal, and has nearly the same volume.", "No moments survive from a start with parallel spins.", "The band gap is indirect, from the zone-boundary point k = (0, 0, 1.5) to a point near k = (0.1, 0.1, 0). The least direct gap lies at the zone-boundary point k = (0, 0, 1.5). Here k is in the reciprocal axes of the conventional cell."]}, "run_times": {"relaxation_and_ground_state": ["The learned potential PET-OMat, first guess at the structure, which DFT may not use (4 atoms): 10 s on 4 vCPUs (Intel Xeon).", "Our DFT code, r²SCAN+rVV10 single point (4 atoms, 100 k-points, spin-polarised): 12 s on 4 vCPUs (Intel Xeon).", "Our DFT code, r²SCAN+rVV10 relaxation, 3 runs (4 atoms): from 7 s (108 k-points, 2 steps) to 17 s (100 k-points, 7 steps) on 4 vCPUs (Intel Xeon), summing to 35 s.", "Our DFT code, r²SCAN+rVV10 single point with band energies, 4 runs (4 atoms, 108 k-points): from 7 s (bands at 19 k-points) to 10 s (bands at 81 k-points) on 4 vCPUs (Intel Xeon), summing to 32 s.", "Together these used 5.9 vCPU-minutes."]}}